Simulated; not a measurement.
{"formula": "Y4AuTe", "space_group": "Pnma", "property": "orbital make-up of the electronic states", "method": {"name": "r²SCAN, with Löwdin's projections of the states", "program": "our DFT code", "known_error": "In our tests on 61 crystals, our DFT code and VASP agreed within 0.05 eV on a centre and 1 point on a share nine times in ten, but another choice of orbitals often changes a share by 10 to 60% of itself, and typically moves a centre by 0.1 eV, or by 0.3 for an early metal's d and 0.7 for a metal's p."}, "notes": ["Our DFT code projects the states on free atoms' orbitals, made orthogonal by Löwdin's method, and our own script averages over energy, so counts and shares are approximate.", "A shell's centre is the mean energy of the middle 80% of its filled states, over all its element's atoms, and its marks are the means around their 10% and 90% points. Its count includes its share of the bonds, so a formally empty shell has one too.", "Energies are from the Fermi level, and states are counted down to −12 eV, or −17 for Y 4d, Te 5s and Te 5p. A shell may have gaps between its marks, so its centre is a mean and needn't be a level. Weight in a distant band can pull a mark far out, and the centre too.", "Densities of states are of both spins, and are converged to about 5%, except beside narrow peaks and in dips. Those at the Fermi level are averaged over about 0.1 eV, so beside a steep edge they take in its tail.", "The rest of the states lies in shells that aren't named, such as most elements' outer s, or in no orbital, as between the atoms. Most metals' empty p shells aren't projected on, so their neighbours' counts and shares take in part of that weight.", "The d shell of Y is wide enough to take in part of the neighbours' states, so its weight in the filled states and at the Fermi level can be too high.", "These states are calculated without spin–orbit coupling, which would split Au 5d and Te 5p.", "The remaining notes are on the crystal's structure and ground state.", "r²SCAN can give a metal moments that are too large, or that the real one lacks, and can choose the wrong order."], "caution": "The crystal's structure or ground state is in some doubt; see the notes after the results.", "structure": {"cell": {"a": 8.395, "b": 4.064, "c": 19.373}, "sites": [["Y", "4c", 0.0228, 0.25, 0.2167], ["Y", "4c", 0.015, 0.25, 0.9298], ["Y", "4c", 0.1281, 0.25, 0.4429], ["Y", "4c", 0.1563, 0.25, 0.6503], ["Au", "4c", 0.2429, 0.25, 0.0506], ["Te", "4c", 0.2764, 0.25, 0.8114]], "relaxed_in": "r²SCAN", "starting_structure": "a calculated one from the Alexandria database"}, "values": {"filled_shells": {"Y 4d": {"electrons_per_atom": 2.1, "centre_eV": -1.7, "lower_mark_eV": -5.2, "upper_mark_eV": -0.2}, "Au 5d": {"electrons_per_atom": 9.5, "centre_eV": -5.29, "lower_mark_eV": -5.5, "upper_mark_eV": -5.0}, "Te 5s": {"electrons_per_atom": 1.6, "centre_eV": -12.51, "lower_mark_eV": -12.8, "upper_mark_eV": -11.6}, "Te 5p": {"electrons_per_atom": 4.4, "centre_eV": -4.33, "lower_mark_eV": -5.3, "upper_mark_eV": -2.7}}, "states_at_the_fermi_level_per_eV_per_atom": 0.68, "mean_states_per_eV_per_atom_in_ranges_from_the_fermi_level": {"−1.5 to 0 eV": 0.78, "−0.3 to 0 eV": 0.82, "0 to 0.3 eV": 0.9, "0 to 1.5 eV": 0.94}, "shares_at_the_fermi_level_percent": {"Y 4d": 82, "Au 5d": 2, "Te 5p": 1, "the rest": 15}, "states_at_the_fermi_level_per_eV_per_atom_of_its_element": {"Y 4d": 0.84, "Au 5d": 0.063, "Te 5s": 0.009, "Te 5p": 0.04}}, "ground_state": {"method": "r²SCAN", "program": "our DFT code", "energy_above_hull_meV_per_atom": 44, "magnetic_order": "ferromagnetic", "kind_of_order_is_decided_in_this_method": false}, "notes_on_the_results": {"notes": ["Within 1.5 eV of the Fermi level the density of states, per eV and atom and averaged over about 0.1 eV, is highest (1.26) at −0.50 eV. Within 1.5 eV of the Fermi level it is lowest (0.39) at −1.35 eV.", "The remaining notes are on the crystal's structure and ground state.", "The magnetic order is undecided, since the lowest states are too close to rank with confidence."]}, "run_times": {"this_property": ["Our DFT code, r²SCAN single point with density of states (24 atoms, 135 k-points, 512-point k-mesh for the density of states, spin-polarised): 5.5 min on 16 vCPUs (AMD EPYC)."]}}